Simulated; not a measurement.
{"formula": "TeO2", "space_group": "P4_12_12", "property": "a dopant's or impurity's charge states, levels and formation energy", "of": {"defect": "interstitial Na"}, "series": ["Guests between the atoms in TeO2 (P4_12_12)", "Na between the atoms in different crystals"], "results": {"r²SCAN": {"method": {"name": "r²SCAN supercell at one k-point, searched from several starting structures in PBEsol, corrected for its size, and set against HSE06's band edges, with the energies of the states that are stable or nearly so from a larger supercell of 96 atoms", "program": "VASP 6.6.1 for the supercells and the alignment of the band edges, and our DFT code for the host's permittivities, gap in HSE06 and competing phases, with our own scripts for the search, the relaxations and the size correction", "known_error": "As it's run here, against 10 measured levels of interstitials (all in Si or Ge), this method was 0.08 eV off on average, or 7% of the gap (18% at worst), where guessing mid-gap is 27% off. Any that it didn't find in the gap (2) count as at its edge. That passed our mark. The tests of the method as it's run here weren't blind: the calculation, and our rules for which values count, were refined after results on those cases had been seen, though nothing was fitted to them. Formation energies were checked only for 8 interstitial 3d metals in Si, and were 0.43 eV (16%) from measured ones on average, and mostly too low.", "formation_energies": "They are VASP's, all raised by 0.03 eV, which is our DFT code's difference from it on single points at a charge of +1, each with its own elements. That is because VASP's PAW files here are lighter."}, "values": {"host_band_gap_in_HSE06_eV": 4.17, "stable_charges": [1], "further_charges_may_be_stable": true, "transition_levels": [], "formation_energy_with_fermi_level_at_valence_band_top_eV": {"+1": -0.46}, "formation_energy_with_fermi_level_in_mid_gap_eV": 1.63, "growth_for_these_energies": {"favours_the_defect": "most", "chemical_potentials_from_elements_at_0_K_eV": {"Na": -2.63}, "in_equilibrium_with": ["elemental Te", "solid Na₂Te₄O₉ from the Materials Project"]}}, "bader_charges": {"method": "Bader's partition of r²SCAN's density in our DFT code, on VASP's structures and spins, in units of e. They are usually much smaller than formal charges.", "by_the_cell's_charge": {"+1": {"guest": 0.85, "nearest_neighbours": [{"element": "O", "count": 5, "mean_charge": -1.25, "in_the_perfect_crystal": -1.24}]}, "−1": {"guest": 0.85, "nearest_neighbours": [{"element": "O", "count": 4, "mean_charge": -1.26, "in_the_perfect_crystal": -1.24}]}}}, "second_code": {"method": "Our DFT code repeated the stable states in r²SCAN as single points on VASP's structures and spins, with its own PAW files and its own energies of the elements. It then searched each for a lower electronic state, with the spin free and the atoms held. The structures, the band edges, any change in a larger supercell and any hydrogen-like estimate are taken from the first calculation, so those aren't checked.", "formation_energy_from_the_elements_in_mid_gap": {"VASP_eV": -1.04, "dft_eV": -1.01, "difference_as_percent": 3.0}, "search_by_charge": {"+1": "It found no state more than 0.05 eV lower.", "−1": "It found no state more than 0.05 eV lower."}}}, "HSE06": {"method": {"name": "HSE06 supercell at one k-point, with the atoms relaxed from where r²SCAN left them after a search in PBEsol, and corrected for its size, with r²SCAN's changes of energy in a larger supercell of 96 atoms", "program": "Our DFT code, after the semilocal runs in VASP 6.6.1, with our own scripts for the search, the relaxations and the size correction", "known_error": "As it's run here, against 9 measured levels of interstitials (all in Si or Ge), this method was 0.13 eV off on average, or 12% of the gap (28% at worst), where guessing mid-gap is 26% off. Any that it didn't find in the gap (2) count as at its edge. That missed our pass mark, since it lacked over a fifth of the levels. It gave no value for 1 more. The tests of the method as it's run here weren't blind: the calculation, and our rules for which values count, were refined after results on those cases had been seen, though nothing was fitted to them."}, "values": {"host_band_gap_eV": 4.2, "stable_charges": [1], "further_charges_may_be_stable": true, "transition_levels": []}}, "DD-RSH-CAM": {"method": {"name": "DD-RSH-CAM supercell at one k-point, with the atoms relaxed from where r²SCAN left them after a search in PBEsol, and corrected for its size, with r²SCAN's changes of energy in a larger supercell of 96 atoms", "program": "Our DFT code, after the semilocal runs in VASP 6.6.1, with our own scripts for the search, the relaxations and the size correction", "known_error": "As it's run here, against 9 measured levels of interstitials (all in Si or Ge), this method was 0.23 eV off on average, or 20% of the gap (54% at worst), and mostly too high, where guessing mid-gap is 26% off. Any that it didn't find in the gap (2) count as at its edge. That missed our pass mark, since it lacked over a fifth of the levels. It gave no value for 1 more. The tests of the method as it's run here weren't blind: the calculation, and our rules for which values count, were refined after results on those cases had been seen, though nothing was fitted to them."}, "values": {"host_band_gap_eV": 4.97, "stable_charges": [1], "further_charges_may_be_stable": true, "transition_levels": []}}}, "agreement": "The functionals r²SCAN, HSE06 and DD-RSH-CAM agree that this defect can turn positive (a donor level), and that it is stable at a charge of +1. A level counts here however deep it is, and needn't dope the crystal. Further charges may be stable in each. These results aren't independent: the hybrids start from r²SCAN's structures and spins, or from each other's, and try no other charge, and r²SCAN takes HSE06's band edges.", "formation_energy_from_the_elements_in_mid_gap": {"about": "The guest comes from its element at 0 K, and any atom that it replaces returns to its own, so no compound limits their chemical potentials. The Fermi level is in the middle of HSE06's gap, and each method has its own lowest charge there. The elements have r²SCAN's structures and magnetic orders in each method, but for weak moments and moves worth under 0.05 eV, and any change that r²SCAN found in a larger supercell is added in each. Unless it's noted otherwise, the r²SCAN and rev-vdW-DF2 values are VASP's, shifted by our DFT code's difference from it on single points in r²SCAN. The HSE06 value comes from the same code and supercells as its levels, with no dispersion forces. The rev-vdW-DF2 value comes from single points in VASP on r²SCAN's structures and spins, at each charge within 0.5 eV of the lowest in r²SCAN. HSE06's and rev-vdW-DF2's formation energies haven't been checked against measurements.", "r²SCAN": {"program": "VASP, shifted towards our DFT code", "charge": 1, "energy_eV": -1.01}, "HSE06": {"program": "our DFT code", "charge": 1, "energy_eV": -0.69, "by_charge_with_fermi_level_at_valence_band_top_eV": {"+1": -2.79}}, "rev-vdW-DF2": {"program": "VASP, shifted towards our DFT code", "charge": 1, "energy_eV": -0.78}, "agreement": {"on_the_sign": "they agree", "spread_eV": 0.32, "spread_as_percent_of_the_mean_size": 39}}, "explaining_quantities": {"about": "These are for the first supercell, and the charges that came out stable, except those whose energy is only an estimate. Each functional relaxes from the last one's structure, and stops once it's predicted to gain under 8 meV more (16 in r²SCAN, after its first step), so distances may be a few hundredths of an Å off its own minimum, or still the last one's. One k-point can split bonds that should be equal, by as much as 6% for a soft centre in a narrow gap, and so a splitting of that size doesn't show a real distortion. A guest's move off its site may be false too. Orbitals are Kohn–Sham ones at the supercell's one k-point, which misses the band edges, and count from that functional's own valence-band top with no correction for the cell's charge, so they aren't transition levels. The nearest atoms needn't all be bonded.", "host_band_edges_on_r²SCAN's_structure_with_the_mean_potentials_aligned": {"r²SCAN": {"valence_band_top_eV": 0.0, "conduction_band_bottom_eV": 3.41}, "HSE06": {"valence_band_top_eV": -0.56, "conduction_band_bottom_eV": 3.61}}, "host_static_permittivity_in_r²SCAN_principal_values": [19.5, 19.5, 24.2], "r²SCAN": {"moments_and_shares": "within VASP's atomic spheres", "by_charge": {"+1": {"nearest_atoms_Å": {"O": [2.11, 2.22, 2.22, 2.29, 2.41]}, "largest_move_of_a_host_atom_Å": 0.35, "the_cell's_moment_μB": 0, "highest_filled_orbital": {"eV": -0.1, "percent_on_the_guest": 0}, "lowest_empty_orbital": {"eV": 3.62, "percent_on_the_guest": 0}}, "-1": {"is_settled": false, "nearest_atoms_Å": {"O": [2.15, 2.26, 2.31, 2.46, 2.68]}, "largest_move_of_a_host_atom_Å": 0.89, "the_cell's_moment_μB": 0, "highest_filled_orbital": {"eV": 1.23, "percent_on_the_guest": 1}, "lowest_empty_orbital": {"eV": 3.3, "percent_on_the_guest": 0}}}}, "HSE06": {"moments_and_shares": "Hirshfeld's and Voronoi's, in our DFT code", "by_charge": {"+1": {"nearest_atoms_Å": {"O": [2.13, 2.21, 2.22, 2.29, 2.42]}, "largest_move_of_a_host_atom_Å": 0.36, "the_cell's_moment_μB": 0, "highest_filled_orbital": {"eV": -0.12, "percent_on_the_guest": 0}, "lowest_empty_orbital": {"eV": 4.46, "percent_on_the_guest": 0}}, "-1": {"is_settled": false, "nearest_atoms_Å": {"O": [2.16, 2.28, 2.3, 2.45, 2.7]}, "largest_move_of_a_host_atom_Å": 0.88, "the_cell's_moment_μB": 0, "highest_filled_orbital": {"eV": 1.33, "percent_on_the_guest": 4}, "lowest_empty_orbital": {"eV": 4.13, "percent_on_the_guest": 0}}}}, "DD-RSH-CAM": {"moments_and_shares": "Hirshfeld's and Voronoi's, in our DFT code", "by_charge": {"+1": {"nearest_atoms_Å": {"O": [2.11, 2.19, 2.2, 2.3, 2.43]}, "largest_move_of_a_host_atom_Å": 0.35, "the_cell's_moment_μB": 0, "highest_filled_orbital": {"eV": -0.16, "percent_on_the_guest": 0}, "lowest_empty_orbital": {"eV": 5.26, "percent_on_the_guest": 0}}, "-1": {"is_settled": false, "nearest_atoms_Å": {"O": [2.13, 2.26, 2.27, 2.43]}, "largest_move_of_a_host_atom_Å": 0.86, "the_cell's_moment_μB": 0, "highest_filled_orbital": {"eV": 1.31, "percent_on_the_guest": 4}, "lowest_empty_orbital": {"eV": 4.91, "percent_on_the_guest": 0}}}}}, "structure": {"host": {"relaxed_in": "r²SCAN", "relaxed_by": "our DFT code", "cell": {"a": 4.844, "c": 7.703}, "sites": [["Te", "4a", 0.0299, 0.0299, 0], ["O", "8b", 0.1388, 0.2619, 0.1841]], "starting_structure": "a measured one from the Crystallography Open Database"}, "defect_in_r²SCAN": {"supercell_vectors_Å": [[-9.689, 0.0, 0.0], [0.0, -9.689, 0.0], [-4.844, -4.844, 7.703]], "the_16_nearest_atoms_from_the_guest_by_charge_Å": {"+1": [["O", 1.21, -1.73, 0.13], ["O", -1.13, 1.38, 1.32], ["O", -0.81, -1.09, -1.76], ["O", 2.0, 0.83, -0.75], ["O", 1.39, 0.28, 1.95], ["Te", -2.6, -0.33, 0.76], ["Te", 0.4, 2.42, -1.38], ["Te", 2.75, -0.13, 0.7], ["Te", 0.57, -2.8, -1.28], ["O", -2.97, 0.82, -0.69], ["Te", 0.1, 2.0, 2.57], ["O", 0.94, 3.38, 0.13], ["O", -1.42, -1.49, 3.05], ["Te", -1.99, -0.47, -3.08], ["O", -0.39, 0.87, -3.62], ["O", -1.06, -3.39, 1.19]], "-1, not settled": [["O", 1.73, -0.87, -0.95], ["O", 1.8, 0.96, 0.96], ["O", -0.51, 2.24, 0.25], ["O", -0.76, -0.86, 2.18], ["O", -0.44, -2.63, 0.27], ["Te", -2.54, 0.89, -0.28], ["O", -0.23, -0.3, -2.69], ["Te", 0.77, -2.28, 1.67], ["Te", 1.01, -1.96, -2.3], ["Te", 3.18, 0.58, -0.28], ["Te", 0.66, 2.75, 1.59], ["O", 0.17, 1.66, 3.05], ["O", 2.61, 1.65, -1.75], ["O", -2.18, 1.6, -2.34], ["O", -3.2, 0.77, 1.68], ["Te", 0.98, 2.93, -2.26]]}}}, "notes": {"on all the methods": ["Charges from +1 to −1 were calculated, in a supercell of 48 atoms whose images lie 9.7 Å apart. There, at one mean-value k-point, away from Γ, VASP relaxed 40 defect structures with PBEsol, and then, with r²SCAN, the best at each charge that the defect held. A relaxation stops, often at its first step in the second functional, once it is predicted to gain under 4 meV more in the first or 8 meV in the second (16 after its first step), and that gain is counted. One that runs out of steps may have up to 50 meV left. The size correction (after Kumagai and Oba) uses a static permittivity of 19 to 24 by axis. Of the structures in PBEsol, 24 began from random places, at charges of +1 and −1, and four of these came to no usable end. Where PBEsol left other forms near the best there, the lowest few were relaxed in r²SCAN too. Last, five in PBEsol began from the best structure of a nearby charge. That stage found no clearly lower state that is counted. Since the first supercell's size can decide between close structures, one more of them, at a charge of −1, was relaxed in r²SCAN in a larger one too. No clearly lower state came of that.", "At a charge of −1 at least one starting structure didn't settle, or moved atoms too far out for this cell, and is left out. At a charge of −1 the defect has more electrons than its kind usually holds. The extra electrons may be trapped on the host's atoms beside it, and no run shows whether they would be lower if trapped far away.", "Only its likeliest places and some random ones were calculated, so a lower one may have been missed.", "A guest that takes a host atom's site, and leaves that atom between the others, can count as this defect too, but the search often misses such forms. The values aren't compared with those of the two as separate defects, which may cost less.", "Only the nearest neighbours are listed, so longer bonds may be left out.", "Every value leaves out spin–orbit coupling, which in r²SCAN narrows the host's gap by 0.09 eV (3%).", "The host was relaxed with its symmetry kept. On a coarser k-mesh that both codes took, VASP's gap with the supercell's PAW files differs from our DFT code's in HSE06 by +0.014 eV (+0.3%), and in DD-RSH-CAM by −0.061 eV (−1.2%). The conduction-band bottom is set by our DFT code's gap, so depths below it from VASP's cells would change by as much against VASP's own.", "DD-RSH-CAM's share of exact exchange comes from the electronic permittivity in r²SCAN, and wasn't made self-consistent. Fitted to the screening in the random-phase approximation on r²SCAN's bands, its inverse range is 1.34 Å⁻¹.", "The search can still miss a lower structure. In 91 settled defects of a random sample, twelve further random starting structures at each charge that they held lowered the least energy at some Fermi level by over 0.1 eV in 11, in r²SCAN's first supercell. The median of those falls was 0.4 eV (17% of the gap), and the largest 1.9 eV. Counting unstable charges too, 27 of 424 states fell by over 0.1 eV. This record's values include no such further random structures.", "To scale any error here, 0.1 eV is 2.4% of this crystal's gap in HSE06. The tests and other runs of ours that the methods' notes cite mostly used earlier builds of the programs."], "on r²SCAN": ["Aligned by the mean electrostatic potential, HSE06's valence-band top lies 0.56 eV below r²SCAN's, and its conduction-band bottom 0.20 eV above r²SCAN's, whose gap is 3.41 eV with the supercell's settings. Unless it is said below, a deep level stays put while those edges move, so its depth changes by that edge's shift.", "With r²SCAN, VASP also relaxed the states that are stable or nearly so in a larger supercell, of 96 atoms whose images lie 12.4 Å apart, and corrected them likewise. That changed their energies by −0.02 eV at +1, −0.15 eV at 0, −0.07 eV at 0 with the electron trapped and −0.30 eV at −1. The results include those changes, while the structures and the relaxation that follows a capture are the first cell's. Any other charge takes the change of the nearest one that was repeated without a trapped carrier. Counting from the valence-band top, the first cell alone gave (+1/−1) at 3.07 eV. Not all of that is settled. A still larger cell might move (+1/−1) by up to as much again, either way.", "At a charge of +1, it has 5 O at 2.11 to 2.41 Å. At a charge of −1, it has 4 O at 2.15 to 2.46 Å, and one Te atom has moved 0.9 Å away from it.", "From its element at 0 K, whatever else that would form, it costs 2.64 eV less.", "The following capture's numbers are only for information, and aren't settled, since the energy of one of its two charges isn't. At a charge of 0 the defect can capture a hole from the valence-band top, which frees 3.18 eV. The atoms then move, by 5.7 amu^½ Å in mass-weighted distance, and give 1.91 eV to phonons, so the emission peaks at 1.27 eV. Of that relaxation, 0.29 eV is the correction for the cell's size, mostly for the ions' polarisation beyond it. The motion and its forces are only those within the cell. By the forces that set off that motion, the phonons' mean energy is 37 meV, and so the Huang–Rhys factor is 52. That makes the band 0.62 eV wide at half its height in the cold, and 0.80 eV at 300 K. The two states' parabolas cross 0.21 eV up, which is the classical barrier to capture without light. Any error in HSE06's gap passes into these energies. This capture is at the level (+1/0), 3.18 eV above the valence-band top and 0.98 eV below the conduction-band bottom. That isn't among the levels above, since the state at a charge of 0 misses being stable by 0.25 eV where it comes nearest. In that state the electron traps itself. 40% of its orbital is on one Te, with 37% in all on two O nearby. The Te's 4 bonds to O, of 1.86 to 2.35 Å, lengthen by between 0.04 and 0.16 Å. At one O, the angle between its two bonds closes from 139° to 114°.", "A charge more negative than 0 would be unusual for this defect, and isn't counted. Whether a charge more negative than +1 is stable isn't known, since that turns on an energy that this method can't give.", "These numbers aren't settled, and are only for information. With the Fermi level at the valence-band top, the formation energy came out at 2.73 eV at a charge of 0 and 5.40 eV at −1. Counted from the valence-band top, the runs put the level (+1/−1) at 2.93 eV.", "O₂ is taken as no richer than at 1000 K and 1 bar, and all else is at 0 K. With the Fermi level less than 0.46 eV above the valence-band top its energy is below zero, so it would form until it had pushed the Fermi level back.", "HSE06 often makes so wide a gap too narrow, by a few tenths of an eV or, in the widest, by over 2 eV, so levels may lie further from one edge or both than is given, and one just inside the true gap may be missed. The edges' error also passes into the formation energies of charged states, and of those with a shallow or localised carrier.", "The chemical potentials rest on energies at 0 K in r²SCAN, by our DFT code, of the elements, the host and any competing phases, each relaxed within its symmetry and searched for lower magnetic states in small cells. Those phases were picked from lists of known and predicted crystals by earlier calculations and learned potentials' estimates, so one may have been missed. Unmeasured cells that seem to be only the host with a little of the guest weren't counted.", "By these energies, which may misrank them, this crystal lies at least 3 meV per atom above another form of its formula. Competing phases that are at least four fifths that formula were raised by as much for that part of their atoms, or that difference would count many times over.", "Between the charges +1 and −1 this Na's Bader charge changes by only 0.01 e, so the carriers that make that difference probably lie mostly on the host's atoms."], "on HSE06": ["Our DFT code then relaxed the perfect cell and four of the defect's structures in HSE06, on the same lattice. The perfect cell's atoms moved by up to 0.02 Å, which gained 0.09 eV, and the defect's structures were given the same moves beforehand. The valence-band top and the gap of 4.20 eV are HSE06's by our DFT code for the crystal's own cell, whose atoms were relaxed likewise, but on a k-mesh and with its symmetry kept. That widened the gap by 0.03 eV.", "The study in r²SCAN has these doubts. A charge more negative than 0 would be unusual for this defect, and isn't counted. Whether a charge more negative than +1 is stable isn't known, since that turns on an energy that this method can't give. The hybrid started only from its structures, so a level beside a charge of −1 isn't settled here either.", "At each structure's end our DFT code searched for a lower electronic state, with the net spin free. The atoms were held in that search, so it can miss a state that is lower only once they have moved. For the states that count it found none more than 0.03 eV lower.", "With r²SCAN, VASP also relaxed the states that are stable or nearly so in a larger supercell, of 96 atoms whose images lie 12.4 Å apart, and corrected them likewise. That changed their energies by −0.02 eV at +1, −0.07 eV at 0 and −0.30 eV at −1. HSE06 wasn't run in that cell, and its energies at those charges are given the same changes. A still larger cell might move a level by up to as much again, either way. Any other charge takes the change of the nearest one that was repeated without a trapped carrier. Where its own electron is spread and not trapped, that state takes the change of the one without it.", "As the Fermi level rises through the gap, the defect's charge seems to go from +1 to −1. (+1/−1) isn't settled, and came out 2.86 eV above the valence-band top and 1.34 eV below the conduction-band bottom. It takes more than one electron at once (negative U), and there the charge 0 lies 0.72 eV higher.", "Counting from the valence-band top, the study from r²SCAN's energies, in HSE06's gap of 4.17 eV on r²SCAN's structure, has (+1/−1) at 2.93 eV. Not all of that study's levels are settled.", "At a charge of +1, it has 5 O at 2.13 to 2.42 Å. At a charge of −1, it has 4 O at 2.16 to 2.45 Å, and one Te atom has moved 0.9 Å away from it.", "The defect's own relaxation in HSE06 gained 0.01 eV at +1, 0.02 eV at 0 and 0.04 eV at −1.", "HSE06 often makes so wide a gap too narrow, by a few tenths of an eV or, in the widest, by over 2 eV, so levels may lie further from one edge or both than is given, and one just inside the true gap may be missed."], "on DD-RSH-CAM": ["Our DFT code then relaxed the perfect cell and four of the defect's structures in DD-RSH-CAM, on the same lattice. The perfect cell's atoms moved by up to 0.05 Å, which gained 0.74 eV, and the defect's structures were given the same moves beforehand. The valence-band top and the gap of 4.97 eV are DD-RSH-CAM's by our DFT code for the crystal's own cell, whose atoms were relaxed likewise, but on a k-mesh and with its symmetry kept. That widened the gap by 0.08 eV. DD-RSH-CAM's share of exact exchange falls from 100% at short range to 20% at long range, which is the inverse of the crystal's electronic permittivity, and is half way between at 0.4 Å.", "The study in r²SCAN has these doubts. A charge more negative than 0 would be unusual for this defect, and isn't counted. Whether a charge more negative than +1 is stable isn't known, since that turns on an energy that this method can't give. The hybrid started only from its structures, so a level beside a charge of −1 isn't settled here either.", "At each structure's end our DFT code searched for a lower electronic state, with the net spin free. The atoms were held in that search, so it can miss a state that is lower only once they have moved. For the states that count it found none more than 0.03 eV lower.", "With r²SCAN, VASP also relaxed the states that are stable or nearly so in a larger supercell, of 96 atoms whose images lie 12.4 Å apart, and corrected them likewise. That changed their energies by −0.02 eV at +1, −0.07 eV at 0 and −0.30 eV at −1. DD-RSH-CAM wasn't run in that cell, and its energies at those charges are given the same changes. A still larger cell might move a level by up to as much again, either way. Any other charge takes the change of the nearest one that was repeated without a trapped carrier. Where its own electron is spread and not trapped, that state takes the change of the one without it.", "As the Fermi level rises through the gap, the defect's charge seems to go from +1 to −1. (+1/−1) isn't settled, and came out 3.37 eV above the valence-band top and 1.60 eV below the conduction-band bottom. It takes more than one electron at once (negative U), and there the charge 0 lies 0.78 eV higher.", "Counting from the valence-band top, the study from r²SCAN's energies, in HSE06's gap of 4.2 eV, has (+1/−1) at 2.93 eV. That puts (+1/−1) 1.24 eV below HSE06's conduction-band bottom. Not all of that study's levels are settled.", "At a charge of +1, it has 5 O at 2.11 to 2.43 Å. At a charge of −1, it has 4 O at 2.13 to 2.43 Å, and one Te atom has moved 0.9 Å away from it.", "The defect's own relaxation in DD-RSH-CAM gained 0.03 eV at +1, 0.07 eV at 0 and 0.13 eV at −1.", "In our tests on oxides of Zn, Cd or main-group metals, DD-RSH-CAM's gap was usually wider than the measured one, in nine of them by 0.7 eV on average. So this gap may be too wide, and levels may lie nearer one edge or both than is given."]}, "run_times": ["HSE06 single point, with a search for lower states, in our DFT code (48 atoms): 617 s on 8 vCPUs (Intel Xeon).", "HSE06 relaxation, with a search for lower states, in our DFT code, 5 runs (48 to 49 atoms): 159 to 866 s each on 8 vCPUs (Intel Xeon).", "HSE06 band edges of the host in our DFT code (12 atoms): 13 s on 16 vCPUs (AMD EPYC).", "HSE06 relaxation of the host's own cell in our DFT code (12 atoms): 64 s on 8 vCPUs (Intel Xeon).", "HSE06 band edges of the host in our DFT code (12 atoms): 73 s on 8 vCPUs (Intel Xeon).", "DD-RSH-CAM single point, with a search for lower states, in our DFT code (48 atoms): 354 s on 8 vCPUs (Intel Xeon).", "DD-RSH-CAM relaxation, with a search for lower states, in our DFT code, 5 runs (48 to 49 atoms): 443 to 2,501 s each on 8 vCPUs (Intel Xeon).", "DD-RSH-CAM band edges of the host in our DFT code (12 atoms): 32 s on 16 vCPUs (AMD EPYC).", "DD-RSH-CAM relaxation of the host's own cell in our DFT code (12 atoms): 380 s on 8 vCPUs (Intel Xeon).", "DD-RSH-CAM band edges of the host in our DFT code (12 atoms): 66 s on 8 vCPUs (AMD EPYC).", "HSE06 single point of a reference in our DFT code (1 atoms): 18 s on 8 vCPUs (AMD EPYC).", "r²SCAN single point, with a search for lower states, in our DFT code, 3 runs (48 to 49 atoms): 37 to 78 s each on 8 vCPUs (Intel Xeon).", "r²SCAN single point of a reference in our DFT code (1 atoms): 4 s on 8 vCPUs (AMD EPYC)."]}